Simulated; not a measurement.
{"formula": "CsCmW2O8", "space_group": "C2/c", "property": "electric field gradients and quadrupole couplings", "method": {"name": "r²SCAN", "program": "dft", "known_error": "In our tests on 74 crystals, none a known magnet or with a U, 83 quadrupole couplings lay typically 10% from the measured ones, but small ones can be far off, and in four salts with nearly degenerate d orbitals Fe's Mössbauer splittings were mostly 1.6 to 3 times too large."}, "notes": ["The gradients are for atoms at rest. Vzz is the tensor's principal value of largest size. A coupling is the size of eQVzz/h, for the isotope's tabulated quadrupole moment Q (Stone, IAEA, INDC(NDS)-0833, 2021). A site's number counts its element's sites in the structure's order.", "Spin–orbit coupling is left out, which can move the gradients at and beside Cm and W. In our tests it moved some heavy elements' by next to nothing, and Bi's in Bi₂Se₃ by over half.", "We haven't compared a gradient at W with measurement, so the known error doesn't cover it.", "The gradients are those of the magnetic state, whose order, uneven filling of the orbitals or slight distortion can give a site a gradient or an asymmetry that the structure's symmetry forbids. Where it makes a site's atoms differ, the largest is given. An NQR line leaves out the hyperfine field of that order, which would split it.", "The remaining notes are on the crystal's structure and ground state.", "Rough estimates, from structures that learned potentials relaxed, put some other structures of this formula higher, and DFT didn't calculate them.", "Nearly all the compounds of Cm from which the hull is built are copies of like elements' compounds, so a missing competing phase is likelier than usual.", "In a wide-gap oxide of Ti, V, Nb, Ta, Mo or W, the gap in r²SCAN is typically 0 to 15% below the measured edge of absorption, by our tests.", "With spin–orbit coupling a gap in r²SCAN is usually too narrow, so it needn't be nearer the real one than the gap without.", "r²SCAN can choose the wrong magnetic order, or give one to a crystal that really has none."], "caution": "Some of these results are doubtful; see the notes after them.", "values": {"sites": {"Cs": {"Vzz_1e21_V_per_m2": 4.15, "asymmetry": 0.62, "isotope": "133Cs", "quadrupole_coupling_size_MHz": 0.344, "highest_NQR_line_MHz": 0.071}, "Cm": {"Vzz_1e21_V_per_m2": null}, "W": {"Vzz_1e21_V_per_m2": 31.0, "asymmetry": 0.66}, "O1": {"Vzz_1e21_V_per_m2": -2.81, "asymmetry": 0.44, "Vzz_axis": "at 89° to its shortest bond (to W)", "isotope": "17O", "quadrupole_coupling_size_MHz": 1.74, "highest_NQR_line_MHz": 0.504}, "O2": {"Vzz_1e21_V_per_m2": -2.25, "asymmetry": 0.4, "Vzz_axis": "at 69° to its shortest bond (to W)", "isotope": "17O", "quadrupole_coupling_size_MHz": 1.39, "highest_NQR_line_MHz": 0.405}, "O3": {"Vzz_1e21_V_per_m2": 2.87, "asymmetry": 0.4, "Vzz_axis": "along c", "isotope": "17O", "quadrupole_coupling_size_MHz": 1.78, "highest_NQR_line_MHz": 0.517}, "O4": {"Vzz_1e21_V_per_m2": -2.87, "asymmetry": 0.78, "Vzz_axis": "at 58° to its shortest bond (to W)", "isotope": "17O", "quadrupole_coupling_size_MHz": 1.78, "highest_NQR_line_MHz": 0.487}}}, "structure": {"cell": {"a": 10.857, "b": 10.76, "c": 7.683, "beta": 130.32}, "sites": [["Cs", "4e", 0, 0.1959, 0.25], ["Cm", "4e", 0, 0.7735, 0.25], ["W", "8f", 0.1908, 0.4974, 0.7275], ["O", "8f", 0.0235, 0.3949, 0.9721], ["O", "8f", 0.1367, 0.0765, 0.7019], ["O", "8f", 0.1842, 0.4341, 0.4312], ["O", "8f", 0.2298, 0.1554, 0.1368]], "relaxed_in": "r²SCAN", "starting_structure": "a guess, made by putting other elements into another crystal's structure, with its cell estimated from like compounds, by learned potentials and a fit to DFT's volumes"}, "ground_state": {"method": "r²SCAN", "program": "dft", "energy_above_hull_meV_per_atom": 0, "magnetic_order": "antiferromagnetic"}, "notes_on_the_results": {"notes": ["In 10²¹ V/m², Vzz comes out as +22.7 (asymmetry 0.93) at Cm. That isn't given as a value, since the f shell may be partly filled, and this calculation can't be relied on for which of its orbitals are filled.", "By Löwdin's projections, O1's p orbital along the axis of Vzz holds 1.70 electrons, and the two across it 1.63 each on average; O3's p orbital along the axis of Vzz holds 1.57 electrons, and the two across it 1.62 each on average; O4's p orbital along the axis of Vzz holds 1.68 electrons, and the two across it 1.59 each on average. These counts move charge from anions to cations, so they compare only between sites with like neighbours, and to about 0.03 electron. In our tests an imbalance of under 0.2 electron followed the gradient poorly.", "Where the asymmetry is near 1, Vzz's sign and axis say little."]}, "run_times": {"this_property": ["r²SCAN single point with electric field gradients (24 atoms, 5×5×5 k-mesh, spin-polarised): 87 s on 16 vCPUs (Intel Xeon).", "r²SCAN single point (24 atoms, 5×5×5 k-mesh, spin-polarised): 90 s on 16 vCPUs (Intel Xeon).", "Together these used 47 vCPU-minutes."]}}